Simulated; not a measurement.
{"formula": "Fe2TiO4", "space_group": "C2/c", "property": "orbital make-up of the electronic states", "method": {"name": "r²SCAN+U (U = 2.5 eV on Fe and 1.4 eV on Ti), with Löwdin's projections of the states", "program": "our DFT code", "known_error": "In our tests on eleven compounds of Cr to Ni, VASP's U, which acts on other orbitals than our DFT code's, gave the d states 1 to 9 points more of the valence edge, in one made the lowest empty state another band's, and moved the d states' centre up by up to 0.4 eV and the anion's p down by up to 0.6 in the five where those were compared, while another choice of orbitals often changes a share by 10 to 60% of itself."}, "notes": ["Our DFT code projects the states on free atoms' orbitals, made orthogonal by Löwdin's method, and our own script averages over energy, so counts and shares are approximate.", "A shell's centre is the mean energy of the middle 80% of its filled states, over all its element's atoms, and its marks are the means around their 10% and 90% points. Its count includes its share of the bonds, so a formally empty shell has one too.", "What a shell has below the lowest energy that is counted, as in the 2s bands of N, O and F, is left out, so its count can be short.", "Energies are from the valence-band top, and states are counted down to −12 eV. A shell may have gaps between its marks, so its centre is a mean and needn't be a level. Weight in a distant band can pull a mark far out, and the centre too.", "The U lowers the filled states of the shell that it acts on and raises the empty ones, so these figures depend on its size.", "The shares of the highest filled and the lowest empty state are means over any states that are degenerate with them. Those within 0.3 eV can differ, since a flatter band nearby can outweigh that state.", "The rest of the states lies in shells that aren't named, such as most elements' outer s, or in no orbital, as between the atoms. Most metals' empty p shells aren't projected on, so their neighbours' counts and shares take in part of that weight.", "The remaining notes are on the crystal's structure and ground state.", "In our tests on oxides, the gap in r²SCAN with a U missed measured ones by 0.5 eV on average, and was about as often too wide as too narrow.", "r²SCAN+U can choose the wrong magnetic order, or give one to a crystal that really has none."], "caution": "The crystal's structure or ground state is in some doubt; see the notes after the results.", "values": {"filled_shells": {"Fe 3d": {"electrons_per_atom": 6.2, "centre_eV": -3.85, "lower_mark_eV": -6.5, "upper_mark_eV": -0.7}, "Ti 3d": {"electrons_per_atom": 1.9, "centre_eV": -5.39, "lower_mark_eV": -6.9, "upper_mark_eV": -2.5}, "O 2p": {"electrons_per_atom": 5.1, "centre_eV": -4.74, "lower_mark_eV": -6.7, "upper_mark_eV": -2.4}}, "shares_within_0.3_eV_of_the_valence_band_top_percent": {"Fe 3d": 87, "O 2p": 10, "Ti 3d": 1, "the rest": 1}, "shares_within_0.3_eV_of_the_conduction_band_bottom_percent": {"Ti 3d": 79, "O 2p": 11, "Fe 3d": 5, "the rest": 5}, "shares_of_the_highest_filled_state_percent": {"Fe 3d": 89, "O 2p": 11, "the rest": 1}, "shares_of_the_lowest_empty_state_percent": {"Ti 3d": 79, "O 2p": 8, "Fe 3d": 3, "the rest": 11}}, "structure": {"cell": {"a": 8.281, "b": 8.905, "c": 5.901, "beta": 133.9}, "sites": [["Fe", "4a", 0, 0, 0], ["Fe", "4e", 0, 0.3873, 0.25], ["Ti", "4c", 0.25, 0.25, 0], ["O", "8f", 0.0048, 0.2482, 0.53], ["O", "8f", 0.2435, 0.0313, 1.0011]], "relaxed_in": "r²SCAN+U (U = 2.5 eV on Fe and 1.4 eV on Ti)", "starting_structure": "a calculated one from the Materials Project"}, "ground_state": {"method": "r²SCAN+U", "program": "our DFT code", "energy_above_hull_meV_per_atom": 20, "magnetic_order": "ferrimagnetic"}, "notes_on_the_results": {"notes": ["The remaining notes are on the crystal's structure and ground state.", "Another structure of this formula, one built by analogy with a form of Mn₂TiO₄, in space group P4_3, lies 15 meV per atom below the crystal.", "Another structure of this formula, in space group C2/m, lies 9 meV per atom below the crystal.", "One structure of this formula that might lie lower, Fe₂TiO₄ (from the Materials Project, space group Cm, with 56 atoms in its primitive cell), went uncalculated, so the energy above the hull may be too low.", "The lowest calculated mixture of competing phases rests on the fitted energy of Fe, with which that metal's compounds are usually off by 0.1 eV for each of its atoms, and seldom by over 0.3. Alloys and other metal-rich compounds of Fe are left out in r²SCAN+U, and one of them might lower the mixture.", "The electrons with a U may settle in several states, and this is the lowest that a search found in this cell."]}, "run_times": {"this_property": ["Our DFT code, r²SCAN+U single point with density of states (14 atoms, 7×7×7 k-mesh, 13×13×13 k-mesh for the density of states, spin-polarised): 99 s on 16 vCPUs (AMD EPYC)."]}}